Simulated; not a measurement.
{"title": "A matched pair for the selective deposition of HfO₂: HfCl₄, with butanal as the inhibitor, on TiSi₂(001) and on SiO₂", "precursor": "HfCl₄ [hafnium tetrachloride]", "inhibitor": "butanal", "co-reactant": "H₂O [water]", "series": ["Selective deposition: HfCl₄ [hafnium tetrachloride], after butanal, on two surfaces. The first is each member in turn, and the second is amorphous SiO₂ with 4.1 OH per nm²", "Selective deposition: HfCl₄ [hafnium tetrachloride], after each inhibitor, on two surfaces. The first is bare C54-TiSi₂(001), and the second is amorphous SiO₂ with 4.1 OH per nm²"], "method": "Plane-wave PAW DFT, on periodic slabs. Learned potentials quenched any glass and proposed the poses and paths, and r²SCAN+rVV10 refined the lowest, so it gives the structures, bond lengths and charges. The other functionals' energies are single points on those structures, with hybrids only where the slab has a gap. A lower pose or path may exist, and only a few sorts of first reaction were searched. On a layer those were up to three sorts at what is left of the surface, and one attack on the inhibitor.", "known_errors": "Such calculations failed our test of whether they predict a measured selectivity. A kinetic rule, which we fixed beforehand, turned their energies into a call of growth on one surface, on the other, or with no selectivity. It was right for 22 of 50 published cases (44%), where always saying “no selectivity” is right for 25. Of the 25 selective cases it got 6 and had 3 backwards, and it called 9 of the other 25 selective. Where all the functionals agreed it was right for 19 of 38. On 24 further cases it got 11, as does that same guess. This tests the slabs, the energies and that rule together, and says nothing of any one energy's accuracy. The simpler comparisons of rates that are given here weren't tested themselves, and neither they nor the methods' agreement should be read as a forecast of whether or where a film grows. Each surface is one small, ideal patch, which is taken to stay as it is. A rate is that of the most reactive site that was found, however scarce, so a face with few such sites can seem as reactive as one with many. Steps, grain boundaries, dirt, later reactions, the precursor's decomposition in the gas and the growth of nuclei are left out, so a ratio of first steps' rates isn't a film's selectivity. This method's transition states missed our check against measurements: r²SCAN+rVV10 put 18 of 19, mostly of small molecules on silicon and metals, lower against the gas than experiments do, and was off by 0.38 eV on average (76% of their mean size, or 3.7 decades in a rate at 250 °C), and rev-vdW-DF2 by 0.30 eV (59%). A second check judged r²SCAN+rVV10's mean errors by pass marks that we fixed beforehand. Its measurements are mostly of small molecules, and its desorptions mostly of weakly bound ones, near 200 K. The 55 free-energy barriers to desorption from metals were 22% off, mostly too high, which passes, but is no better than guessing one value for all (rev-vdW-DF2 was 30% off, mostly too low, and misses). Without Au and Ag r²SCAN+rVV10's error is 32%, which would miss. The 31 on bare oxides and graphite were 18% off, which passes (rev-vdW-DF2 was 29% off, and misses). The 20 prefactors of desorption were 1.5 decades off, mostly too high, which only just passes, but is no better than guessing one value for all. The 16 free-energy barriers to a first reaction on metals were 26% off, mostly too low, which misses (rev-vdW-DF2 was 26% off, mostly too low, and misses). The 14 free-energy barriers to a layer's decomposition on metals were 51% off, mostly too high, which misses, and is no better than guessing one value for all (rev-vdW-DF2 was 50% off, and misses). The worst was four times too high, in a perfect layer that left its fragments no free site, and 3 more layers gave no value. The 10 chances that a precursor reacts at a collision were 4.2 decades off, too high in 8, which misses, and is no better than guessing one value for all (rev-vdW-DF2 was 4.0 decades off, too high in 8, and misses). About half of those references are our estimates from the dose that saturates a face, whereas the calculation is for its best site. The 12 chances that H₂ or CH₄ reacts at a collision with a metal were 1.6 decades off, too high in 12, which passes (rev-vdW-DF2 was 1.0 decades off, too high in 10, and passes). The 43 full layers' densities were 27% off, which misses. On metals the outcome was right for 42 of 43 molecules that react on heating, and 18 of 27 that leave whole, which misses. Another 5 of its slowest cases hadn't ended. No rate was checked for a precursor of Mo, Ru or Hf, on a native oxide, or for any precursor on a layer. The TiSi₂(001) slab isn't in its lowest form. The values here count from the slab as it was prepared, unless they say otherwise. We didn't test whether a state has taken a lower form. The SiO₂ slab isn't in its lowest form. The values here count from the slab as it was prepared, unless they say otherwise.", "definitions": "Energies are electronic ones, in eV, with no zero-point term. A binding energy, a top and a reaction energy count from the surface and the molecule apart, and are negative where they lie lower. A reaction's top is its highest saddle, or what stands in for one, and its products may lie higher still. Its barrier is that top above the whole molecule's bound state, as it's given. No barrier was searched between that state and the gas or a path's start, so the desorption barrier is taken as the binding's size. A reaction's values are those of the site where its path was followed, and its product may lie lower at another. A table of the fastest reaction's rates takes each method's own fastest at each temperature. But on a layer each reaction's way in from the gas was followed too, and gives the top where it's the harder step. A layer's loss counts from the intact layer, with any co-reactant apart. It's that of one of the better-held molecules, so a weaker one may go sooner, and the last ones later. A method that has no value for it is given r²SCAN+rVV10's in the fates. Those and the uptakes are a freshly dosed layer's, before any co-reactant. A star marks what is bound to the surface, and ·H a molecule or ligand that has taken up a hydrogen.", "rates": {"about": "Rates are by transition-state theory, from each named method's energies on r²SCAN+rVV10's structures, with a value for each temperature. The spread is the range of the methods' logarithms. rev-vdW-DF2 and optB88-vdW are close kin, so their agreement shows little. Gases are ideal, with their translation, rigid rotation, symmetry number and spin. Calculated vibrations are r²SCAN+rVV10's harmonic ones, of the whole molecule and of the surface's light atoms that it engages. A small imaginary one counts as real, and any under 50 cm⁻¹ is raised to that. Vibrations from the clean face are r²SCAN+rVV10's harmonic ones for the same sort of state without the inhibitor, so they leave out any entropy that crowding takes. Estimated vibrations come from a rule of ours, which turns a gas's rigid motions into soft vibrations and is fitted to calculated ones, so their prefactors are only typical ones. On 919 calculated states, most of them outside that fit, it misses the free energy's thermal part by 12% on average (about 13-fold in a rate at 280 °C), and by far more with bulky ligands, so it's shifted to match a like calculated state where there is one. Every site is taken to cover 0.2 nm², to match the calculated one, to ignore its neighbours and to trap each molecule that strikes it while it's empty. Desorption follows from that by detailed balance. “At once” marks a constant over kT/h, about 10¹³ s⁻¹, where this theory fails and no spread is given. A reaction's rate is how fast an unreacted site is converted for good, if that were its only reaction. A product can fall back until its by-product leaves, or until a further step uses it up, which is assumed to take a second. Only the time that a site spends unreacted is counted, so a rate can exceed that step's. A layer's group that leaves as a molecule counts as lost only once it's in the gas. An H atom that splits off an arriving molecule on a metal is assumed not to return. The rate includes the wait for a molecule, so it can't exceed the collisions, and methods that all reach that limit may still differ on the barrier. Tunnelling, other conformers and a weakly bound molecule's free gliding are left out, so the spread isn't the whole error. These are single steps on an ideal face, and not rates of growth.", "celsius": [150, 250, 350], "pressures_Pa": {"precursor": 10, "inhibitor": 100, "co-reactant": 100}}, "surfaces": {"TiSi₂(001)": {"is": "bare C54-TiSi₂(001)", "note": "This four-layer slab takes a slight (2×1) distortion, which is calculated and not a measured one.", "work_function_eV": {"r²SCAN+rVV10": 3.84}}, "SiO₂": {"is": "amorphous SiO₂ with 4.1 OH per nm²", "note": "This is one patch of 1.5 nm² of one glass, whose sites differ from each other and from other patches'. It has strained small rings, and hollows about 5 Å deep.", "slab's_band_edges_from_the_vacuum_eV": {"r²SCAN+rVV10": {"highest_filled": -8.15, "lowest_empty": -1.93}, "HSE06-D3(BJ)": {"highest_filled": -9.09, "lowest_empty": -1.75}}}}, "precursor_on_the_clean_surfaces": {"TiSi₂(001)": {"cell": "1.57 nm², 96 atoms before the gas, 3×3 k-points and 510 eV", "whole_molecule": {"held_by": "2 bonds between its Hf and the face's Si and 3 bonds between its Cl and the face's Ti", "shortest_distances_Å": {"its Hf to the face's Si": 2.61, "its Cl to the face's Ti": 2.43}, "its_most_stretched_bond": "Hf–Cl, by 18%", "bader_charge_of_the_bound_molecule_e": -0.84, "binding_energy_eV": {"r²SCAN+rVV10": -3.52, "rev-vdW-DF2": -3.29, "optB88-vdW": -3.3, "spread": "0.23 eV (7%)"}, "vibrations": "calculated", "desorption": {"log10_prefactor_per_second_at_250_C": 18.0, "log10_rate_constant_per_second": {"r²SCAN+rVV10": [-22.5, -14.7, -9.5], "rev-vdW-DF2": [-19.8, -12.6, -7.7], "optB88-vdW": [-19.9, -12.6, -7.7], "spread": [2.7, 2.1, 1.8]}}}, "fastest_reaction_by_r²SCAN+rVV10_at_250_C": {"equation": "HfCl₄ → HfCl₃* + Cl*", "doubts": ["Some of these results are doubtful; see the notes after them."], "sort": "scission of its Hf–Cl bond", "lengths_at_its_top_Å": {"Hf–Cl, parting": 4.05}, "bader_charge_of_the_gas's_atoms_at_its_end_e": -1.03, "barrier_eV": {"r²SCAN+rVV10": 0.12, "rev-vdW-DF2": 0.07, "optB88-vdW": 0.08, "spread": "0.05 eV (42%)"}, "top_eV": {"r²SCAN+rVV10": -3.4, "rev-vdW-DF2": -3.22, "optB88-vdW": -3.22, "spread": "0.18 eV (5%)"}, "reaction_energy_eV": {"r²SCAN+rVV10": -3.41, "rev-vdW-DF2": -3.22, "optB88-vdW": -3.22, "spread": "0.19 eV (6%)"}, "vibrations": "calculated and estimated", "log10_prefactor_per_second_at_250_C": 13.5, "notes_on_the_results": {"doubts": ["By r²SCAN+rVV10 at 250 °C its product mostly falls back, so its rate rests on the assumed further step, and would be higher if that is quicker, as when its parts move apart on the metal or one of them desorbs.", "Its product is only a shoulder just past the saddle, and no settled form of it was found.", "Its top has no imaginary vibration among the atoms that were moved, so it's very flat, or needs more of the face to move.", "Its saddle is very loose, or another motion's."]}}, "log10_rate_of_the_fastest_reaction_per_site_per_second": {"r²SCAN+rVV10": [-0.9, -0.6, -0.5], "rev-vdW-DF2": [-0.4, -0.3, -0.1], "optB88-vdW": [-0.6, -0.4, -0.3], "spread": [0.5, 0.3, 0.4]}}, "SiO₂": {"cell": "1.45 nm², 101 atoms before the gas, 1×1 k-points and 540 eV", "whole_molecule": {"held_by": "2 bonds between its Hf and the face's O and 2 hydrogen bonds between its Cl and the face's H", "shortest_distances_Å": {"its Hf to the face's O": 2.32, "its Cl to the face's H": 2.36}, "its_most_stretched_bond": "Hf–Cl, by 6%", "bader_charge_of_the_bound_molecule_e": -0.04, "binding_energy_eV": {"r²SCAN+rVV10": -1.32, "rev-vdW-DF2": -1.03, "optB88-vdW": -1.28, "HSE06-D3(BJ)": -1.36, "ωB97M-V": -1.44, "spread": "0.41 eV (31%)"}, "vibrations": "calculated", "desorption": {"log10_prefactor_per_second_at_250_C": 17.4, "log10_rate_constant_per_second": {"r²SCAN+rVV10": [3.0, 5.7, 7.6], "rev-vdW-DF2": [6.4, 8.5, 9.9], "optB88-vdW": [3.5, 6.2, 8.0], "HSE06-D3(BJ)": [2.5, 5.4, 7.3], "ωB97M-V": [1.6, 4.6, 6.7], "spread": [4.8, 3.9, 3.2]}}}, "fastest_reaction_by_r²SCAN+rVV10_at_250_C": {"equation": "O–H* + HfCl₄ → O–HfCl₃* + HCl", "sort": "exchange of its Cl with the face's O–H", "lengths_at_its_top_Å": {"O–H, parting": 1.39, "H–Cl, forming": 1.43, "Hf–O, forming": 2.1}, "barrier_eV": {"r²SCAN+rVV10": 0.59, "rev-vdW-DF2": 0.57, "optB88-vdW": 0.59, "HSE06-D3(BJ)": 0.63, "ωB97M-V": 0.72, "spread": "0.15 eV (25%)"}, "top_eV": {"r²SCAN+rVV10": -0.73, "rev-vdW-DF2": -0.47, "optB88-vdW": -0.69, "HSE06-D3(BJ)": -0.73, "ωB97M-V": -0.72, "spread": "0.26 eV (36%)"}, "reaction_energy_with_the_by_product_in_the_gas_eV": {"r²SCAN+rVV10": -0.56, "rev-vdW-DF2": -0.43, "optB88-vdW": -0.59, "HSE06-D3(BJ)": -0.66, "ωB97M-V": -0.67, "spread": "0.24 eV (43%)"}, "desorption_barrier_of_the_by_product_eV": {"r²SCAN+rVV10": 0.5, "rev-vdW-DF2": 0.4, "optB88-vdW": 0.49, "HSE06-D3(BJ)": 0.43, "ωB97M-V": 0.49, "spread": "0.10 eV (20%)"}, "vibrations": "calculated", "log10_prefactor_per_second_at_250_C": 12.5}, "log10_rate_of_the_fastest_reaction_per_site_per_second": {"r²SCAN+rVV10": [4.2, 4.1, 4.0], "rev-vdW-DF2": [4.1, 3.7, 3.1], "optB88-vdW": [4.2, 4.1, 4.0], "HSE06-D3(BJ)": [4.2, 4.1, 4.0], "ωB97M-V": [4.1, 4.1, 4.0], "spread": [0.1, 0.4, 0.9]}}}, "inhibitor_on_the_clean_surfaces": {"TiSi₂(001)": {"cell": "1.57 nm², 96 atoms before the gas, 3×3 k-points and 540 eV", "doubts": ["Some of these results are doubtful; see the notes after them."], "whole_molecule": {"held_by": "1 bond between its O and the face's Si, 1 bond between its C and the face's Si and 1 bond between its O and the face's Ti", "shortest_distances_Å": {"its O to the face's Si": 1.8, "its C to the face's Si": 1.97, "its O to the face's Ti": 2.22}, "its_most_stretched_bond": "C–O, by 21%", "bader_charge_of_the_bound_molecule_e": -1.54, "binding_energy_eV": {"r²SCAN+rVV10": -2.45, "rev-vdW-DF2": -2.27, "optB88-vdW": -2.32, "spread": "0.18 eV (7%)"}, "vibrations": "calculated", "desorption": {"log10_prefactor_per_second_at_250_C": 18.8, "log10_rate_constant_per_second": {"r²SCAN+rVV10": [-9.5, -4.0, -0.4], "rev-vdW-DF2": [-7.4, -2.3, 1.0], "optB88-vdW": [-7.9, -2.8, 0.7], "spread": [2.1, 1.7, 1.4]}}}, "fastest_reaction_by_r²SCAN+rVV10_at_250_C": {"equation": "butanal → C₄H₇O* + H*, by C–H scission", "doubts": ["Some of these results are doubtful; see the notes after them."], "sort": "scission of one of its C–H bonds", "lengths_at_its_top_Å": {"C–H, parting": 1.71}, "bader_charge_of_the_gas's_atoms_at_its_end_e": -2.44, "barrier_eV": {"r²SCAN+rVV10": 0.81, "rev-vdW-DF2": 0.71, "optB88-vdW": 0.79, "spread": "0.10 eV (12%)"}, "top_eV": {"r²SCAN+rVV10": -1.64, "rev-vdW-DF2": -1.56, "optB88-vdW": -1.53, "spread": "0.11 eV (7%)"}, "vibrations": "calculated", "log10_prefactor_per_second_at_250_C": 12.4, "notes_on_the_results": {"doubts": ["By r²SCAN+rVV10 at 250 °C its H could return within a second, so its rate holds only if that H is carried off.", "Its reaction energy is that of a lower form of the product, to which no way was calculated."]}}, "notes_on_the_results": {"doubts": ["The bound molecule has a bond far longer than in the gas (C–O, by 21%), so it's only loosely called whole."]}}, "SiO₂": {"cell": "1.45 nm², 101 atoms before the gas, 1×1 k-points and 540 eV", "whole_molecule": {"held_by": "2 hydrogen bonds between its O and the face's H", "shortest_distances_Å": {"its O to the face's H": 1.8}, "bader_charge_of_the_bound_molecule_e": 0.05, "binding_energy_eV": {"r²SCAN+rVV10": -1.19, "rev-vdW-DF2": -1.14, "optB88-vdW": -1.36, "HSE06-D3(BJ)": -1.23, "ωB97M-V": -1.19, "spread": "0.22 eV (18%)"}, "vibrations": "calculated", "desorption": {"log10_prefactor_per_second_at_250_C": 18.0, "log10_rate_constant_per_second": {"r²SCAN+rVV10": [5.1, 7.6, 9.2], "rev-vdW-DF2": [5.7, 8.1, 9.6], "optB88-vdW": [3.0, 5.9, 7.8], "HSE06-D3(BJ)": [4.6, 7.2, 8.9], "ωB97M-V": [5.1, 7.6, 9.2], "spread": [2.7, 2.2, 1.8]}}}, "fastest_reaction_by_r²SCAN+rVV10_at_250_C": {"equation": "O–H* + butanal → O–(butanal·H)*", "doubts": ["Some of these results are doubtful; see the notes after them."], "sort": "addition of the face's O–H across its C=O bond", "lengths_at_its_top_Å": {"O–H, parting": 1.63, "H–O, forming": 1.02, "C–O, forming": 2.07}, "bader_charge_of_the_gas's_atoms_at_its_end_e": -0.03, "barrier_eV": {"r²SCAN+rVV10": 1.19, "rev-vdW-DF2": 1.15, "optB88-vdW": 1.25, "HSE06-D3(BJ)": 1.35, "ωB97M-V": 1.41, "spread": "0.26 eV (22%)"}, "top_eV": {"r²SCAN+rVV10": 0.0, "rev-vdW-DF2": 0.01, "optB88-vdW": -0.12, "HSE06-D3(BJ)": 0.12, "ωB97M-V": 0.22, "spread": "0.34 eV"}, "vibrations": "calculated", "log10_prefactor_per_second_at_250_C": 12.4, "notes_on_the_results": {"doubts": ["By r²SCAN+rVV10 at 250 °C its product mostly falls back, so its rate rests on the assumed further step, and would be higher if that is quicker."]}}, "other_reactions": [{"equation": "butanal → C₄H₈O*, with new covalent bonds", "r²SCAN+rVV10": {"top_eV": 0.66}}]}}, "inhibitor_layers": {"TiSi₂(001)": {"form": "a layer of C₄H₇O and H from butanal, held by O–Ti, C–Si and C–Ti bonds (butanal → C₄H₇O* + H*)", "molecules_in_the_cell": 6, "molecules_per_nm2": 3.8, "height_Å": 5.3, "bonds_to_the_face": {"C–Ti": {"for_each_molecule": 1.2, "mean_Å": 2.44}, "C–Si": {"for_each_molecule": 2.0, "mean_Å": 2.03}, "O–Ti": {"for_each_molecule": 1.0, "mean_Å": 1.96}, "O–Si": {"for_each_molecule": 0.3, "mean_Å": 1.72}}, "share_of_the_face_hidden_from_above": 0.89, "widest_opening_from_above_Å": 2.0, "widest_opening_with_one_missing_Å": 3.1, "energy_of_adding_the_first_eV": {"r²SCAN+rVV10": -2.01, "rev-vdW-DF2": -1.87, "optB88-vdW": -1.85, "spread": "0.16 eV (8%)"}, "loss_by_heat": {"equation": "C₄H₇O* → C₃H₇* + CO*", "doubts": ["Some of these results are doubtful; see the notes after them."], "top_eV": {"r²SCAN+rVV10": 1.55, "rev-vdW-DF2": 1.47, "optB88-vdW": 1.45, "spread": "0.10 eV (6%)"}, "reaction_energy_eV": {"r²SCAN+rVV10": 1.34, "rev-vdW-DF2": 1.3, "optB88-vdW": 1.23, "spread": "0.11 eV (8%)"}, "vibrations": "calculated and estimated", "log10_rate_of_crossing_its_top_per_molecule_per_second": {"r²SCAN+rVV10": [-4.6, -1.2, 1.2], "rev-vdW-DF2": [-3.6, -0.4, 1.9], "optB88-vdW": [-3.4, -0.2, 2.0], "spread": [1.2, 1.0, 0.8]}, "notes_on_the_results": {"doubts": ["By r²SCAN+rVV10 at 250 °C its product mostly falls back, so its rate of crossing is an upper limit on its decomposing by this path.", "In C₄H₇O* → C₃H₇* + CO* nothing was followed to the gas. Its products lie where the path ended, which may be far above their lowest places. So the molecule may decompose nearly as fast as it crosses that top."]}}, "loss_by_H₂O": {"equation": "C₄H₇O* + H₂O → butanal + OH*", "doubts": ["Some of these results are doubtful; see the notes after them."], "top_eV": {"r²SCAN+rVV10": -0.36, "rev-vdW-DF2": -0.31, "optB88-vdW": -0.38, "spread": "0.07 eV (19%)"}, "reaction_energy_with_the_by_product_in_the_gas_eV": {"r²SCAN+rVV10": 0.36, "rev-vdW-DF2": 0.33, "optB88-vdW": 0.32, "spread": "0.04 eV (11%)"}, "vibrations": "calculated", "log10_rate_per_molecule_per_second": {"r²SCAN+rVV10": [-3.4, 0.6, 3.3], "rev-vdW-DF2": [-2.0, 1.8, 4.2], "optB88-vdW": [-3.9, 0.3, 3.0], "spread": [1.9, 1.5, 1.2]}, "notes_on_the_results": {"doubts": ["Its path passes through a minimum at -1.51 eV in r²SCAN+rVV10, and its rate includes the wait there, with another state's vibrations standing in for that minimum's.", "One of its bonds parts where no saddle was located, so its saddle is that of another stage.", "The layer is crowded, in that its weakest molecule gains 0.9 eV less than a lone one in r²SCAN+rVV10. Any one molecule's loss can relieve that, so a fast loss may only thin the layer."]}}}, "SiO₂": {"no_layer": "No layer was built, since by r²SCAN+rVV10 the whole molecule leaves within a second even at 100 °C, and no reaction that was found would leave a lasting product within an hour at 1 kPa and up to 400 °C."}}, "precursor_on_a_full_layer": {"TiSi₂(001)": {"note": "These take the layer as given, though r²SCAN+rVV10 doesn't show it to stay at 350 °C.", "cell": "1.57 nm², with 174 atoms in the slab and its layer, 2×2 k-points and a cutoff of 540 eV", "doubts": ["Some of these results are doubtful; see the notes after them."], "whole_molecule": {"held_by": "bonding of its Hf to an inhibitor's O and bonding of its Cl to the face's Ti", "shortest_distances_Å": {"its Cl to the face's Ti": 2.52, "its Hf to an inhibitor's O": 2.04}, "height_of_its_Hf_above_the_undisturbed_layer's_highest_heavy_atom_Å": -2.0, "bader_charge_of_the_bound_molecule_e": -0.13, "binding_energy_eV": {"r²SCAN+rVV10": -1.66, "rev-vdW-DF2": -1.44, "optB88-vdW": -1.7, "spread": "0.26 eV (16%)"}, "vibrations": "estimated", "desorption": {"log10_prefactor_per_second_at_250_C": 17.6, "log10_rate_constant_per_second": {"r²SCAN+rVV10": [0.3, 3.6, 5.8], "rev-vdW-DF2": [2.8, 5.7, 7.6], "optB88-vdW": [-0.2, 3.2, 5.5], "spread": [3.0, 2.5, 2.1]}}}, "reactions": "The products of scission of its Hf–Cl bond didn't keep their bonds as DFT relaxed them. The products of an attack at the O that anchors the inhibitor, with a ligand going to the face's Si didn't keep their bonds as DFT relaxed them.", "notes_on_the_results": {"doubts": ["The search moved inhibitors by up to 2.0 Å across the face, and the energies include that. No barrier to those moves was calculated, so the layer may block more than this shows."]}}}, "precursor_on_a_layer_with_one_molecule_missing": {"TiSi₂(001)": {"note": "These take the layer as given, though r²SCAN+rVV10 doesn't show it to stay at 350 °C.", "cell": "1.57 nm², with 161 atoms in the slab and its layer, 2×2 k-points and a cutoff of 540 eV", "doubts": ["Some of these results are doubtful; see the notes after them."], "not_searched": ["No further reaction was searched, since in the learned potential the precursor reacts freely with the face itself."], "whole_molecule": {"held_by": "bonding of its Hf to an inhibitor's O, bonding of its Cl to the face's Ti, bonding of its Hf to the face's Si and bonding of its Hf to an inhibitor's H", "shortest_distances_Å": {"its Hf to the face's Si": 2.82, "its Cl to the face's Ti": 2.4, "its Hf to an inhibitor's O": 2.08}, "height_of_its_Hf_above_the_undisturbed_layer's_highest_heavy_atom_Å": -2.3, "bader_charge_of_the_bound_molecule_e": -0.35, "binding_energy_eV": {"r²SCAN+rVV10": -1.68, "rev-vdW-DF2": -1.57, "optB88-vdW": -1.72, "spread": "0.15 eV (9%)"}, "vibrations": "estimated", "desorption": {"log10_prefactor_per_second_at_250_C": 17.6, "log10_rate_constant_per_second": {"r²SCAN+rVV10": [-1.6, 2.1, 4.6], "rev-vdW-DF2": [-0.3, 3.2, 5.5], "optB88-vdW": [-2.0, 1.8, 4.3], "spread": [1.7, 1.4, 1.2]}}}, "fastest_reaction_by_r²SCAN+rVV10_at_250_C": {"equation": "HfCl₄ → HfCl₃* + Cl*", "doubts": ["Some of these results are doubtful; see the notes after them."], "sort": "scission of its Hf–Cl bond", "lengths_at_its_top_Å": {"Hf–Cl, parting": 3.38}, "barrier_eV": "Its top lies below the bound state that is given.", "top_eV": {"r²SCAN+rVV10": -2.12, "rev-vdW-DF2": -1.96, "optB88-vdW": -2.17, "spread": "0.21 eV (10%)"}, "reaction_energy_eV": {"r²SCAN+rVV10": -2.15, "rev-vdW-DF2": -1.99, "optB88-vdW": -2.2, "spread": "0.21 eV (10%)"}, "vibrations": "from the clean face and estimated", "notes_on_the_results": {"doubts": ["The search moved inhibitors by up to 2.3 Å across the face, and the energies include that. No barrier to those moves was calculated, so the layer may block more than this shows.", "Other bonds changed too, or an inhibitor was pushed up, and the energies include that."]}}, "log10_rate_of_the_fastest_reaction_per_site_per_second": {"r²SCAN+rVV10": [4.1, 3.8, 2.8], "rev-vdW-DF2": [4.0, 3.4, 1.6], "optB88-vdW": [4.1, 3.8, 3.0], "spread": [0.1, 0.4, 1.4]}, "notes_on_the_results": {"doubts": ["The search moved inhibitors by up to 1.7 Å across the face, and the energies include that. No barrier to those moves was calculated, so the layer may block more than this shows."]}}}, "comparison": {"about": "These are calculated steps on ideal slabs, and no forecast of whether or where a film grows, even where the methods agree. A rule that we built on such steps called 22 of 50 published cases of selective deposition rightly (44%), where always saying “no selectivity” gets 25. What follows comes from the same states as the rates above. The precursor's uptake is how often an empty site gains it for at least a second. Where the bound molecule stays that long, every collision is assumed to count, less any that a calculated saddle before that state turns back. Otherwise it's the collisions times the chance of its likeliest reaction that leaves its central atom there. It has a range where a product can fall back or carry that atom off, or where the whole molecule, if it ignored its neighbours, would fill most sites but leaves within a second, as the further step that uses that state up takes a second or no time. Where r²SCAN+rVV10 has a by-product leave within that second, its calculated exit is the further step, and gives no range. By our own criterion the inhibitor stays where a lone molecule takes the layer's form within 100 s at 100 Pa, and then can't return to the gas within a second. A form that loses an H to a metal, or an acidic one to a bare metallic nitride's N or a metal's adsorbed O (whose hop to the metal is assumed), stays instead unless it's over 0.2 eV uphill in free energy, with that H adsorbed or gone as H₂ at 0.1 Pa, and always where we lack the H's energy. The layer is then taken to be complete, unless heat removes one of its molecules, or takes one over the top of a scission on a metal (other than a β hydrogen's), within a second, which may only thin it, and the precursor then has no rate. Nor has it where a form that wouldn't last crosses such a top, or loses one of two fragments other than H, sooner than it returns to the gas. Otherwise, where no form stays the surface is taken to be clean, though a few molecules may still break there, and where only another form does, whose layer wasn't calculated, the precursor has no rate. A layer is full by our own cut-off on what a further molecule gains, and a missing molecule's site is as it was before the inhibitor came. Further bonds, cross-links and reactions of a molecule's leftover ligands are left out, and only a few sorts of loss were searched. A form that has given off a by-product is assumed not to return, though on a hydroxylated oxide it might, by taking a neighbouring OH's proton.", "the_inhibitor's_fate": {"TiSi₂(001)": {"r²SCAN+rVV10": ["stays but may not fill its layer", "stays but may not fill its layer", "thins or decomposes"], "rev-vdW-DF2": ["stays but may not fill its layer", "stays but may not fill its layer", "thins or decomposes"], "optB88-vdW": ["stays", "stays but may not fill its layer", "thins or decomposes"]}, "SiO₂": {"r²SCAN+rVV10": ["reacts too slowly to stay", "reacts too slowly to stay", "reacts too slowly to stay"], "rev-vdW-DF2": ["reacts too slowly to stay", "reacts too slowly to stay", "reacts too slowly to stay"], "optB88-vdW": ["reacts too slowly to stay", "reacts too slowly to stay", "reacts too slowly to stay"], "HSE06-D3(BJ)": ["reacts too slowly to stay", "reacts too slowly to stay", "reacts too slowly to stay"], "ωB97M-V": ["reacts too slowly to stay", "reacts too slowly to stay", "reacts too slowly to stay"]}}, "log10_of_the_precursor's_uptake_on_TiSi₂(001)_over_that_on_SiO₂": {"without the inhibitor": {"r²SCAN+rVV10": [0.0, 0.0, 0.0], "rev-vdW-DF2": [0.1, 0.4, 1.0], "optB88-vdW": [0.0, 0.0, 0.1], "spread": [0.1, 0.4, 1.0]}}, "at_250_C": {"the inhibitor": "By r²SCAN+rVV10, on TiSi₂(001) the inhibitor stays but may not fill its layer, and on SiO₂ it reacts too slowly to stay. On TiSi₂(001) heat breaks up a better-held molecule of the layer in very roughly 10^1 s (C₄H₇O* → C₃H₇* + CO*, +1.3 eV), though its fragments lie so high, where its path ended, that they would nearly always rejoin. What that leaves can differ from the calculated gap. On TiSi₂(001) H₂O removes a better-held molecule of the layer in very roughly 10^-1 s (C₄H₇O* + H₂O → butanal + OH*, +0.4 eV), which may only thin it, as it's crowded. What that leaves can differ from the calculated gap. On TiSi₂(001) the full layer's free energy is about 0.5 eV a cell above that of 5 of its 6 molecules, so it may not fill.", "without the inhibitor": "By r²SCAN+rVV10, on TiSi₂(001) the precursor binds by 3.5 eV and stays, and is assumed to be taken up at every collision, which is an upper limit, as any barrier on its way in is left out. On SiO₂ the precursor is taken up by reacting (O–H* + HfCl₄ → O–HfCl₃* + HCl), at about 10^4 s⁻¹. Its calculated uptake is within tenfold on the two by all 3 methods. It's over 1 s⁻¹ on both by all 3 methods."}}}